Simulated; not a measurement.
{"series": "β-Hydride elimination from tBu in M(tBu)(OMe)3, in the gas", "what_changes": "the central atom, M", "about": "These values are gathered from the members' own records, and the series may have further members that aren't given here. A pair of members is compared in the methods that have both. The methods disagree on it if two put it in opposite orders, each by more than any stated margin, and it's otherwise too close to tell if one is within that margin. Signs are counted likewise. A percentage is null where the mean size is within the margin. Agreement between methods doesn't show that they're right.", "quantities": [{"quantity": "the reaction's enthalpy at 298 K, in kJ/mol", "methods_and_checks": ["Single points, in Gaussian bases, on PBE0-D3(BJ) structures, with shared vibrational and spin–orbit terms. CCSD(T) is in a triple-zeta basis, with MP2's correction to quadruple zeta. A member may never have been made. The check that follows covers only the members that are marked as within it. On 16 measured enthalpies of reductive elimination (of H2, CH4, SiH4 or a halogen, mostly from groups 13 and 14), ωB97M-V is off by a mean of 11 kJ/mol (3.7%), and passes the marks that were set beforehand."], "members": [{"member": "Ti(tBu)(OMe)3", "ωB97M-V": 101.9, "PBE0-D3(BJ)": 115.2, "r²SCAN-D4": 111.8, "ωB97M(2)": 107.4, "CCSD(T)": 112.3}, {"member": "Zr(tBu)(OMe)3", "ωB97M-V": 89.3, "PBE0-D3(BJ)": 102.7, "r²SCAN-D4": 97.8, "ωB97M(2)": 93.1, "CCSD(T)": 94.3}, {"member": "Hf(tBu)(OMe)3", "ωB97M-V": 88.3, "PBE0-D3(BJ)": 99.0, "r²SCAN-D4": 94.4, "ωB97M(2)": 94.0, "CCSD(T)": 91.1}, {"member": "Si(tBu)(OMe)3", "ωB97M-V": 113.5, "PBE0-D3(BJ)": 118.6, "r²SCAN-D4": 110.5, "ωB97M(2)": 111.7, "CCSD(T)": 108.6}], "agreement": {"margin": 4.0, "all methods": {"on_each_member's_sign": {"agree": 4, "disagree": 0}, "on_each_pair's_order": {"agree": 4, "disagree": 0, "too_close_to_tell": 2}}, "PBE0-D3(BJ) against ωB97M-V": {"on_each_member's_sign": {"agree": 4, "disagree": 0}, "on_each_pair's_order": {"agree": 4, "disagree": 0, "too_close_to_tell": 2}, "mean_difference": 10.6, "mean_absolute_difference_as_percent_of_the_mean_size": 10.8, "mean_absolute_difference_in_changes_between_members_as_percent_of_their_mean_size": 31.2}, "r²SCAN-D4 against ωB97M-V": {"on_each_member's_sign": {"agree": 4, "disagree": 0}, "on_each_pair's_order": {"agree": 4, "disagree": 0, "too_close_to_tell": 2}, "mean_difference": 5.38, "mean_absolute_difference_as_percent_of_the_mean_size": 7.0, "mean_absolute_difference_in_changes_between_members_as_percent_of_their_mean_size": 46.6}, "ωB97M(2) against ωB97M-V": {"on_each_member's_sign": {"agree": 4, "disagree": 0}, "on_each_pair's_order": {"agree": 5, "disagree": 0, "too_close_to_tell": 1}, "mean_difference": 3.3, "mean_absolute_difference_as_percent_of_the_mean_size": 4.3, "mean_absolute_difference_in_changes_between_members_as_percent_of_their_mean_size": 27.4}, "CCSD(T) against ωB97M-V": {"on_each_member's_sign": {"agree": 4, "disagree": 0}, "on_each_pair's_order": {"agree": 4, "disagree": 0, "too_close_to_tell": 2}, "mean_difference": 3.32, "mean_absolute_difference_as_percent_of_the_mean_size": 5.9, "mean_absolute_difference_in_changes_between_members_as_percent_of_their_mean_size": 54.5}}}, {"quantity": "the saddle point's enthalpy over the separate reactants at 298 K, in kJ/mol", "methods_and_checks": ["Single points, in Gaussian bases, on PBE0-D3(BJ) structures, with shared vibrational and spin–orbit terms. CCSD(T) is in a triple-zeta basis, with MP2's correction to quadruple zeta. A member may never have been made. The check that follows covers only the members that are marked as within it. A check on 9 measured activation energies (of β-hydride elimination from alkyls of B, Al and Ga, and of the decay of SiH4, Si2H6 and GeH4) missed its marks, as only 5 gave a saddle in PBE0. With ωB97M-V added for such saddles, 9 of the same cases give one, and ωB97M-V is off by a mean of 10 kJ/mol (6.3%), and most on Si2H6, whose saddle lies under its products. Its changes between like molecules are 83% off, and too few are clear for a verdict."], "members": [{"member": "Ti(tBu)(OMe)3", "ωB97M-V": 154.6, "PBE0-D3(BJ)": 152.6, "r²SCAN-D4": 143.2, "ωB97M(2)": 155.0, "CCSD(T)": 156.4}, {"member": "Zr(tBu)(OMe)3", "ωB97M-V": 137.0, "PBE0-D3(BJ)": 135.5, "r²SCAN-D4": 125.8, "ωB97M(2)": 141.2, "CCSD(T)": 140.7}, {"member": "Hf(tBu)(OMe)3", "ωB97M-V": 150.6, "PBE0-D3(BJ)": 147.3, "r²SCAN-D4": 139.2, "ωB97M(2)": 153.4, "CCSD(T)": 154.0}, {"member": "Si(tBu)(OMe)3", "ωB97M-V": 340.5, "PBE0-D3(BJ)": 328.3, "r²SCAN-D4": 318.3, "ωB97M(2)": 345.4, "CCSD(T)": 345.4}], "agreement": {"margin": 4.0, "all methods": {"on_each_member's_sign": {"agree": 4, "disagree": 0}, "on_each_pair's_order": {"agree": 5, "disagree": 0, "too_close_to_tell": 1}}, "PBE0-D3(BJ) against ωB97M-V": {"on_each_member's_sign": {"agree": 4, "disagree": 0}, "on_each_pair's_order": {"agree": 5, "disagree": 0, "too_close_to_tell": 1}, "mean_difference": -4.75, "mean_absolute_difference_as_percent_of_the_mean_size": 2.4, "mean_absolute_difference_in_changes_between_members_as_percent_of_their_mean_size": 5.4}, "r²SCAN-D4 against ωB97M-V": {"on_each_member's_sign": {"agree": 4, "disagree": 0}, "on_each_pair's_order": {"agree": 5, "disagree": 0, "too_close_to_tell": 1}, "mean_difference": -14.1, "mean_absolute_difference_as_percent_of_the_mean_size": 7.2, "mean_absolute_difference_in_changes_between_members_as_percent_of_their_mean_size": 5.4}, "ωB97M(2) against ωB97M-V": {"on_each_member's_sign": {"agree": 4, "disagree": 0}, "on_each_pair's_order": {"agree": 5, "disagree": 0, "too_close_to_tell": 1}, "mean_difference": 3.07, "mean_absolute_difference_as_percent_of_the_mean_size": 1.6, "mean_absolute_difference_in_changes_between_members_as_percent_of_their_mean_size": 2.4}, "CCSD(T) against ωB97M-V": {"on_each_member's_sign": {"agree": 4, "disagree": 0}, "on_each_pair's_order": {"agree": 5, "disagree": 0, "too_close_to_tell": 1}, "mean_difference": 3.45, "mean_absolute_difference_as_percent_of_the_mean_size": 1.8, "mean_absolute_difference_in_changes_between_members_as_percent_of_their_mean_size": 1.6}}}]}